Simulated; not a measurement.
{"formula": "RbNaCo2Cl8", "space_group": "P1", "property": "refractive index and optical absorption", "method": {"name": "r²SCAN+U+rVV10 by independent particles, moved to HSE06's gap, without excitons, local fields, phonons or spin–orbit coupling", "program": "dft", "known_error": "We have no test on magnets, and in our tests on 54 other crystals with direct gaps over 1.2 eV, it missed the refractive index measured below the gap by 3% on average."}, "notes": ["In a magnet one shift for all transitions is crude, and those within an ion's own shell, which colour many such crystals, are missing.", "The onsets share the error of HSE06's gap. In our tests on 44 magnetic insulators of 3d metals, HSE06 missed the measured gap, mostly an edge of absorption, by 0.7 eV on average, and was usually too wide.", "The remaining notes are on the crystal's structure and ground state.", "In our tests on five chlorides and bromides, the gap in r²SCAN with a U was up to 1.5 eV too narrow.", "r²SCAN+U+rVV10 can choose the wrong magnetic order, or give one to a crystal that really has none.", "With a U, an order of the d orbitals can distort a crystal far more than it really does."], "structure": {"cell": {"a": 6.306, "b": 6.385, "c": 9.645, "alpha": 90.7, "beta": 108.16, "gamma": 119.52}, "sites": [["Rb", "1a", 0, 0, 0], ["Na", "1a", 0.0004, 0.5114, 0.5002], ["Co", "1a", 0.493, 0.7469, 0.2457], ["Co", "1a", 0.4981, 0.2508, 0.7554], ["Cl", "1a", 0.1134, 0.2092, 0.6748], ["Cl", "1a", 0.2288, 0.4315, 0.3171], ["Cl", "1a", 0.3179, 0.6585, 0.0038], ["Cl", "1a", 0.4764, 0.9122, 0.6869], ["Cl", "1a", 0.5333, 0.0885, 0.3273], ["Cl", "1a", 0.648, 0.3152, 0.9973], ["Cl", "1a", 0.7576, 0.5659, 0.6817], ["Cl", "1a", 0.883, 0.7998, 0.3154]], "relaxed_in": "r²SCAN+U+rVV10 (U = 2.3 eV on Co)", "starting_structure": "a calculated one from the Alexandria database"}, "values": {"refractive_index_at_long_wavelengths": 1.85, "electronic_permittivity": 3.41, "refractive_index_at_589_nm": 1.99, "refractive_index_at_589_nm_by_polarisation": {"at 26° from b": 1.99, "at 38° from a": 1.99, "at 25° from c": 2.01}, "birefringence_at_long_wavelengths": 0.007, "birefringence_at_589_nm": 0.023, "abbe_number": null, "onset_of_direct_absorption_at_1_per_μm_eV": 2.54, "onset_above_band_gap_eV": 0.01, "onset_of_direct_absorption_at_10_per_μm_eV": 2.88, "direct_absorption_at_589_nm_per_μm": 0, "efficiency_of_an_ideal_solar_cell_0.5_μm_thick_by_direct_absorption_percent": 11.5}, "ground_state": {"method": "r²SCAN+U+rVV10", "program": "dft", "energy_above_hull_meV_per_atom": 84, "magnetic_order": "antiferromagnetic"}, "notes_on_the_results": {"notes": ["Every transition is moved up by 1.06 eV, which makes the least direct gap 2.54 eV, as in HSE06. That is also its band gap, to within 0.02 eV.", "The transition across r²SCAN+U+rVV10's least direct gap is weak: its Kane energy 2|p|²/m is 0.03 eV, as a mean over polarisations. No transition at that point up to 3.0 eV higher has a mean Kane energy of 1 eV.", "Some polarisation reaches 1 per μm at 2.54 eV, and at 2.70 eV all of them do, a spread of 0.16 eV. The first polarisation lies at 43° from c and the last at 24° from b, 76° apart.", "Up to 10 eV, the mean ε₂, smoothed by 0.1 eV, has peaks of 2.9 at 3.0 eV, 1.5 at 5.6 eV, 2.6 at 6.4 eV and 1.1 at 7.7 eV.", "The mean index rises by 0.2983 from 656 to 486 nm, for an Abbe number of 3.3, which doesn't count, since the crystal absorbs at or near those wavelengths.", "Sunlight (AM1.5G) offers 5.8 mA/cm² above the band gap of 2.53 eV, of which a film 500 nm thick on a mirror, with no reflection at its front, absorbs 5.6. With only the radiative loss of a perfect absorber with that gap, a film's efficiency would be 11.5%.", "The remaining notes are on the crystal's structure and ground state.", "The crystal's relaxation began in space group R-3 with 12 atoms in the primitive cell, and didn't keep that symmetry."]}, "run_times": {"this_property": ["HSE06 single point with band energies (24 atoms, 18 k-points, bands at 7 k-points, spin-polarised): 2.7 min on 32 vCPUs (Intel Xeon).", "r²SCAN+U+rVV10 single point with independent-particle optics (24 atoms, 72 k-points, 36-point k-mesh for the optics, 241 bands, k·p interpolation between the k-points, spin-polarised): 5.8 min on 16 vCPUs (Intel Xeon).", "r²SCAN+U+rVV10 single point with independent-particle optics (24 atoms, 72 k-points, 1 k-point for the optics, 57 empty bands, spin-polarised): 6.2 min on 16 vCPUs (Intel Xeon).", "Together these used 4.6 vCPU-hours."]}}